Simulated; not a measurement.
{"formula": "Sr2Si5N8", "space_group": "Pmn2_1", "property": "relaxed structure and ground state", "method": {"name": "r²SCAN+rVV10", "program": "dft", "in_general": "The crystal is relaxed with density functional theory in a plane-wave PAW code, using r²SCAN+rVV10, with spin. That is r²SCAN, a meta-GGA functional, with the nonlocal rVV10 term for dispersion forces. DFT starts from a learned potential's guess (PET-MAD or PET-OMat) where that lies near the starting structure, and from the starting structure too where the guess goes far. A few collinear magnetic orders are tried wherever a moment survives, and the relaxation keeps the starting symmetry unless such an order lowers it. All this is at 0 K, for perfectly ordered crystals, without zero-point energy, spin–orbit coupling or a Hubbard U."}, "values": {"volume_Å3_per_atom": 12.06, "density_g_per_cm3": 3.93, "formation_energy_eV_per_atom": -1.456, "cohesive_energy_eV_per_atom": 5.88, "band_gap_eV": 3.68, "least_direct_gap_eV": 3.7, "magnetic_order": "none"}, "structure": {"cell": {"a": 5.697, "b": 6.817, "c": 9.317}, "sites": [["Sr", "2a", 0, 0.1181, 0], ["Sr", "2a", 0, 0.1301, 0.3677], ["Si", "2a", 0, 0.5802, 0.907], ["Si", "2a", 0, 0.5985, 0.4661], ["Si", "2a", 0, 0.9457, 0.6905], ["Si", "4b", 0.248, 0.6669, 0.1852], ["N", "2a", 0, 0.4142, 0.5949], ["N", "2a", 0, 0.5729, 0.0965], ["N", "2a", 0, 0.81, 0.8465], ["N", "2a", 0, 0.8263, 0.5294], ["N", "4b", 0.2481, 0.0872, 0.6963], ["N", "4b", 0.2493, 0.5555, 0.3571]], "relaxed_in": "r²SCAN+rVV10", "starting_structure": "a calculated one from the Materials Project", "before_relaxation": {"space_group": "Pmn2_1", "cell": {"a": 5.708, "b": 6.839, "c": 9.331}, "sites": [["Sr", "2a", 0, 0.1175, 0], ["Sr", "2a", 0, 0.1288, 0.3683], ["Si", "2a", 0, 0.5801, 0.907], ["Si", "2a", 0, 0.5981, 0.4662], ["Si", "2a", 0, 0.9453, 0.6907], ["Si", "4b", 0.2483, 0.6672, 0.1852], ["N", "2a", 0, 0.4141, 0.5949], ["N", "2a", 0, 0.5747, 0.0964], ["N", "2a", 0, 0.8091, 0.8459], ["N", "2a", 0, 0.8251, 0.5301], ["N", "4b", 0.247, 0.0873, 0.6963], ["N", "4b", 0.2494, 0.5559, 0.3571]]}}, "notes_on_the_results": {"notes": ["Relaxed Sr₂Si₅N₈: space group Pmn2_1, 30 atoms in the primitive cell, 12.06 Å³ per atom, 3.93 g/cm³", "Neighbours: Sr1 has 10 N at 2.54 to 3.23 Å and 1 Si at 3.11 Å [1 more N at 3.82 Å]. Sr2 has 8 N (6 at 2.56 to 2.88 and 2 at 3.23 Å) [2 more N at 3.38 Å]. Si1, Si2 and Si4 have 4 N at 1.66 to 1.77 Å [SiN₄ tetrahedron, angles 104 to 116°]. Si3 has 4 N (3 at 1.71 and 1 at 1.72 Å) [SiN₄ tetrahedron, angles 106 to 119°]. N1 has 3 Si (1 at 1.74 and 2 at 1.75 Å) and 1 Sr at 2.87 Å. N2 has 3 Si (2 at 1.76 and 1 at 1.77 Å) and 1 Sr at 3.23 Å. N3 and N4 have 2 Si at 1.66 to 1.72 Å (139 to 142° apart) and 3 Sr (1 at 2.54 to 2.56 and 2 at 2.88 to 2.89 Å). N5 has 2 Si at 1.68 and 1.71 Å (125° apart) and 3 Sr (1 at 2.61, 1 at 2.71 and 1 at 3.17 Å). N6 has 3 Si (1 at 1.76 and 2 at 1.77 Å) and 2 Sr at 2.96 and 3.23 Å. The shortest Si–Si distance is 2.83 Å and Sr–Sr 3.43 Å.", "Formation energy: −1.456 eV per atom, from fcc Sr (space group Fm-3m, ferromagnetic in r²SCAN+rVV10, unlike the real metal; the moments lower it by about 8 meV per atom), Si (space group Fd-3m) and N₂ molecules.", "Magnetism: no moments survive from a start with parallel spins.", "Band gap (r²SCAN+rVV10): 3.68 eV, indirect, from a point near k = (0, 0.2, 0) to the zone-boundary point k = (0, 0.5, 0). At their nearest, the two edges' k-points lie 0.28 Å⁻¹ apart. The least direct gap is 3.70 eV, at a point near k = (0, 0.15, 0). Here k is in the reciprocal axes of the conventional cell."]}, "run_times": {"this_calculation": ["r²SCAN+rVV10 single point, 2 runs (30 atoms): 36 s (36 k-points, spin-polarised) and 64 s (120 k-points) on 4 vCPUs (Intel Xeon).", "r²SCAN+rVV10 relaxation (30 atoms, 36 k-points, 5 steps): 1.9 min on 4 vCPUs (AMD EPYC 7R43).", "r²SCAN+rVV10 single point with band energies (30 atoms, 36 k-points, bands at 56 k-points): 4 s on one H100 GPU.", "r²SCAN+rVV10 single point with band energies (30 atoms, 36 k-points, bands at 25 k-points): 1.9 min on 4 vCPUs (AMD EPYC 7R43).", "Together these used 22 vCPU-minutes and 4 s of an H100."]}}